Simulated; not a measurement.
{"material": "amorphous Ta₀.₆Ba₀.₄O₁.₉ on GaN", "family": "amorphous insulators on GaN and silicon carbide", "design": {"channel": "GaN", "host": "Ta", "guest": "Ba", "share": 0.4, "nitrogen": 0}, "what": "one periodic stack of amorphous Ta₀.₆Ba₀.₄O₁.₉ and GaN(0001), with two interfaces", "formula": "Ba13Ga120Ta20H18N120O72", "method": "Quenched from the melt with the learned potential PET-MAD, and partly relaxed in r²SCAN with the channel's inner planes held. The barriers use this stack's line-up, HSE06 edges for the channel, and dielectric-dependent PBE0 edges for the vibrating glass. The channel is two mirrored halves, whose backs are capped with hydrogen and face each other across a gap.", "check_against_measurements": {"summary": "Barriers for holes were compared with 18 photoemission values from three groups, mostly of simple oxides on GaN. A change of insulator within one group's values was 0.63 eV off, against 1.03 eV for predicting no change, but among the metal oxides alone it was hardly better than predicting no change. Barriers for electrons failed the same check (1.6 eV off, no better than no change), and oxynitrides, the interface's own dipole and the other properties are unchecked.", "properties": {"barrier for holes": {"bar": "missed, with an error in a change of 0.63 eV, where 0.5 was allowed and predicting no change gives 1.03", "least_change_taken_as_resolved": "0.65 eV"}}, "failed": {"barrier for electrons": "an error in a change of 1.63 eV, against a bar of 0.50 and 1.60 for predicting no change"}}, "known_limit": "Against 12 measured cases on GaN and SiC, ten of this method's conduction edges were within about 0.8 eV, as often high as low. MgO's was about 3 eV too low, and that of an oxide of Al and Ti 1.5 eV too high. So a change in the barrier for electrons between insulators was no better than predicting none.", "caveats": ["By our own rule, a cell is partly crystallised if its cations' strongest Bragg peak is over half a perfect crystal's. Glassy ones have 0.15 to 0.4 of it, and some lie between.", "The hybrid's gaps of these glasses can miss those of real films by about 2 eV either way. Silica's is 9.9 eV against a measured 8.9 (Afanas'ev and Stesmans, 2000), and MgO's barriers on GaN are 2.3 eV for holes and 0.1 for electrons, against a measured 1.2 and 2.8 (Supardan and colleagues, 2019)."], "against_photoemission": "This very pair wasn't compared. In the check's Ta₂O₅ on GaN, the insulator's conduction edge over the channel's valence edge is 0.78 eV above one group's measured value, and the barrier for holes is 0.44 eV above one group's measured value. This design may miss by another amount.", "quench_ps": 13.8, "partly_crystallised": false, "strongest_bragg_peak_of_the_cations": 0.329, "barriers_ev": {"electrons": 1.669, "holes": 1.593}, "r2scan_gap_at_one_k_point_ev": 2.419, "largest_force_left_ev_angstrom": 0.032, "structure_from_learned_potential": {"lattice_angstrom": [[9.567, 5.524, 0.0], [-9.567, 5.524, 0.0], [0.0, 0.0, 48.754]], "sites_fractional": [["Ga", 0.9991, 0.4968, 0.5757], ["Ga", 0.1697, 0.8327, 0.5754], ["Ga", 0.9988, 0.9965, 0.5775], ["Ga", 0.1607, 0.3269, 0.5754], ["Ga", 0.3504, 0.6687, 0.5747], ["Ga", 0.3314, 0.1696, 0.5767], ["Ga", 0.5017, 0.5194, 0.5743], ["Ga", 0.6492, 0.8177, 0.5734], ["Ga", 0.499, 0.0094, 0.5757], ["Ga", 0.6668, 0.3388, 0.5772], ["Ga", 0.8321, 0.6645, 0.5744], ["Ga", 0.8296, 0.1641, 0.5765], ["N", 0.1734, 0.6646, 0.5646], ["N", 0.3316, 0.0035, 0.5621], ["N", 0.1626, 0.1631, 0.5627], ["N", 0.3246, 0.4922, 0.5615], ["N", 0.4989, 0.8455, 0.5609], ["N", 0.4986, 0.3424, 0.5642], ["N", 0.671, 0.6682, 0.5594], ["N", 0.8261, 0.9915, 0.5649], ["N", 0.668, 0.1728, 0.5629], ["N", 0.8351, 0.499, 0.5623], ["N", 0.0006, 0.8311, 0.5629], ["N", 0.9966, 0.3292, 0.562], ["Ga", 0.1675, 0.6662, 0.523], ["Ga", 0.3334, 0.0006, 0.5224], ["Ga", 0.1664, 0.1661, 0.5227], ["Ga", 0.3318, 0.4983, 0.5217], ["Ga", 0.4997, 0.8355, 0.5215], ["Ga", 0.4999, 0.3344, 0.5232], ["Ga", 0.6674, 0.6665, 0.5206], ["Ga", 0.833, 0.9991, 0.5233], ["Ga", 0.6672, 0.1678, 0.5228], ["Ga", 0.8331, 0.4992, 0.5224], ["Ga", 1.0, 0.8333, 0.5227], ["Ga", 0.9996, 0.3328, 0.5224], ["N", 0.0, 0.5, 0.5091], ["N", 0.1667, 0.8333, 0.5091], ["N", 0.0, 0.0, 0.5091], ["N", 0.1667, 0.3333, 0.5091], ["N", 0.3333, 0.6667, 0.5091], ["N", 0.3333, 0.1667, 0.5091], ["N", 0.5, 0.5, 0.5091], ["N", 0.6667, 0.8333, 0.5091], ["N", 0.5, 0.0, 0.5091], ["N", 0.6667, 0.3333, 0.5091], ["N", 0.8333, 0.6667, 0.5091], ["N", 0.8333, 0.1667, 0.5091], ["Ga", 0.0, 0.5, 0.469], ["Ga", 0.1667, 0.8333, 0.469], ["Ga", 0.0, 0.0, 0.469], ["Ga", 0.1667, 0.3333, 0.469], ["Ga", 0.3333, 0.6667, 0.469], ["Ga", 0.3333, 0.1667, 0.469], ["Ga", 0.5, 0.5, 0.469], ["Ga", 0.6667, 0.8333, 0.469], ["Ga", 0.5, 0.0, 0.469], ["Ga", 0.6667, 0.3333, 0.469], ["Ga", 0.8333, 0.6667, 0.469], ["Ga", 0.8333, 0.1667, 0.469], ["N", 0.1667, 0.6667, 0.4558], ["N", 0.3333, 1.0, 0.4558], ["N", 0.1667, 0.1667, 0.4558], ["N", 0.3333, 0.5, 0.4558], ["N", 0.5, 0.8333, 0.4558], ["N", 0.5, 0.3333, 0.4558], ["N", 0.6667, 0.6667, 0.4558], ["N", 0.8333, 1.0, 0.4558], ["N", 0.6667, 0.1667, 0.4558], ["N", 0.8333, 0.5, 0.4558], ["N", 0.0, 0.8333, 0.4558], ["N", 1.0, 0.3333, 0.4558], ["Ga", 0.1667, 0.6667, 0.4157], ["Ga", 0.3333, 1.0, 0.4157], ["Ga", 0.1667, 0.1667, 0.4157], ["Ga", 0.3333, 0.5, 0.4157], ["Ga", 0.5, 0.8333, 0.4157], ["Ga", 0.5, 0.3333, 0.4157], ["Ga", 0.6667, 0.6667, 0.4157], ["Ga", 0.8333, 1.0, 0.4157], ["Ga", 0.6667, 0.1667, 0.4157], ["Ga", 0.8333, 0.5, 0.4157], ["Ga", 0.0, 0.8333, 0.4157], ["Ga", 1.0, 0.3333, 0.4157], ["N", 0.0, 0.5, 0.4026], ["N", 0.1667, 0.8333, 0.4026], ["N", 0.0, 0.0, 0.4026], ["N", 0.1667, 0.3333, 0.4026], ["N", 0.3333, 0.6667, 0.4026], ["N", 0.3333, 0.1667, 0.4026], ["N", 0.5, 0.5, 0.4026], ["N", 0.6667, 0.8333, 0.4026], ["N", 0.5, 0.0, 0.4026], ["N", 0.6667, 0.3333, 0.4026], ["N", 0.8333, 0.6667, 0.4026], ["N", 0.8333, 0.1667, 0.4026], ["Ga", 0.0, 0.5, 0.3624], ["Ga", 0.1667, 0.8333, 0.3624], ["Ga", 0.0, 0.0, 0.3624], ["Ga", 0.1667, 0.3333, 0.3624], ["Ga", 0.3333, 0.6667, 0.3624], ["Ga", 0.3333, 0.1667, 0.3624], ["Ga", 0.5, 0.5, 0.3624], ["Ga", 0.6667, 0.8333, 0.3624], ["Ga", 0.5, 0.0, 0.3624], ["Ga", 0.6667, 0.3333, 0.3624], ["Ga", 0.8333, 0.6667, 0.3624], ["Ga", 0.8333, 0.1667, 0.3624], ["N", 0.1667, 0.6667, 0.3493], ["N", 0.3333, 1.0, 0.3493], ["N", 0.1667, 0.1667, 0.3493], ["N", 0.3333, 0.5, 0.3493], ["N", 0.5, 0.8333, 0.3493], ["N", 0.5, 0.3333, 0.3493], ["N", 0.6667, 0.6667, 0.3493], ["N", 0.8333, 1.0, 0.3493], ["N", 0.6667, 0.1667, 0.3493], ["N", 0.8333, 0.5, 0.3493], ["N", 0.0, 0.8333, 0.3493], ["N", 1.0, 0.3333, 0.3493], ["H", 0.3333, 1.0, 0.3284], ["H", 0.1667, 0.1667, 0.3284], ["H", 0.3333, 0.5, 0.3284], ["H", 0.5, 0.8333, 0.3284], ["H", 0.6667, 0.6667, 0.3284], ["H", 0.6667, 0.1667, 0.3284], ["H", 0.8333, 0.5, 0.3284], ["H", 0.0, 0.8333, 0.3284], ["H", 1.0, 0.3333, 0.3284], ["Ga", 0.002, 0.5018, 0.0009], ["Ga", 0.1656, 0.8345, 0.9998], ["Ga", 0.9967, 0.9937, 0.9968], ["Ga", 0.1653, 0.3338, 0.9997], ["Ga", 0.335, 0.6672, 0.9987], ["Ga", 0.3404, 0.1792, 0.9992], ["Ga", 0.5098, 0.5197, 0.0016], ["Ga", 0.6546, 0.8127, 0.0006], ["Ga", 0.4993, 0.9995, 0.9981], ["Ga", 0.6693, 0.3395, 0.0011], ["Ga", 0.8381, 0.6662, 0.0033], ["Ga", 0.8313, 0.1678, 0.9987], ["N", 0.1687, 0.6694, 0.0134], ["N", 0.3349, 0.0058, 0.0111], ["N", 0.1636, 0.1646, 0.0109], ["N", 0.3304, 0.4989, 0.0128], ["N", 0.4986, 0.835, 0.0127], ["N", 0.5036, 0.3448, 0.0136], ["N", 0.6785, 0.6686, 0.0174], ["N", 0.8269, 0.9939, 0.0096], ["N", 0.6643, 0.1666, 0.0121], ["N", 0.8375, 0.4992, 0.0145], ["N", 0.0037, 0.8377, 0.0139], ["N", 0.9992, 0.3319, 0.0133], ["Ga", 0.1672, 0.6672, 0.0531], ["Ga", 0.3337, 0.0007, 0.0523], ["Ga", 0.1659, 0.1659, 0.0522], ["Ga", 0.3325, 0.4999, 0.053], ["Ga", 0.4994, 0.8336, 0.0528], ["Ga", 0.5005, 0.3352, 0.0533], ["Ga", 0.6679, 0.6668, 0.0555], ["Ga", 0.8327, 0.9988, 0.0518], ["Ga", 0.6662, 0.1661, 0.0526], ["Ga", 0.834, 0.4998, 0.0539], ["Ga", 0.001, 0.8347, 0.0534], ["Ga", 0.0, 0.3333, 0.0531], ["N", 0.0, 0.5, 0.0664], ["N", 0.1667, 0.8333, 0.0664], ["N", 0.0, 0.0, 0.0664], ["N", 0.1667, 0.3333, 0.0664], ["N", 0.3333, 0.6667, 0.0664], ["N", 0.3333, 0.1667, 0.0664], ["N", 0.5, 0.5, 0.0664], ["N", 0.6667, 0.8333, 0.0664], ["N", 0.5, 0.0, 0.0664], ["N", 0.6667, 0.3333, 0.0664], ["N", 0.8333, 0.6667, 0.0664], ["N", 0.8333, 0.1667, 0.0664], ["Ga", 0.0, 0.5, 0.1065], ["Ga", 0.1667, 0.8333, 0.1065], ["Ga", 0.0, 0.0, 0.1065], ["Ga", 0.1667, 0.3333, 0.1065], ["Ga", 0.3333, 0.6667, 0.1065], ["Ga", 0.3333, 0.1667, 0.1065], ["Ga", 0.5, 0.5, 0.1065], ["Ga", 0.6667, 0.8333, 0.1065], ["Ga", 0.5, 0.0, 0.1065], ["Ga", 0.6667, 0.3333, 0.1065], ["Ga", 0.8333, 0.6667, 0.1065], ["Ga", 0.8333, 0.1667, 0.1065], ["N", 0.1667, 0.6667, 0.1197], ["N", 0.3333, 1.0, 0.1197], ["N", 0.1667, 0.1667, 0.1197], ["N", 0.3333, 0.5, 0.1197], ["N", 0.5, 0.8333, 0.1197], ["N", 0.5, 0.3333, 0.1197], ["N", 0.6667, 0.6667, 0.1197], ["N", 0.8333, 1.0, 0.1197], ["N", 0.6667, 0.1667, 0.1197], ["N", 0.8333, 0.5, 0.1197], ["N", 0.0, 0.8333, 0.1197], ["N", 1.0, 0.3333, 0.1197], ["Ga", 0.1667, 0.6667, 0.1598], ["Ga", 0.3333, 1.0, 0.1598], ["Ga", 0.1667, 0.1667, 0.1598], ["Ga", 0.3333, 0.5, 0.1598], ["Ga", 0.5, 0.8333, 0.1598], ["Ga", 0.5, 0.3333, 0.1598], ["Ga", 0.6667, 0.6667, 0.1598], ["Ga", 0.8333, 1.0, 0.1598], ["Ga", 0.6667, 0.1667, 0.1598], ["Ga", 0.8333, 0.5, 0.1598], ["Ga", 0.0, 0.8333, 0.1598], ["Ga", 1.0, 0.3333, 0.1598], ["N", 0.0, 0.5, 0.1729], ["N", 0.1667, 0.8333, 0.1729], ["N", 0.0, 0.0, 0.1729], ["N", 0.1667, 0.3333, 0.1729], ["N", 0.3333, 0.6667, 0.1729], ["N", 0.3333, 0.1667, 0.1729], ["N", 0.5, 0.5, 0.1729], ["N", 0.6667, 0.8333, 0.1729], ["N", 0.5, 0.0, 0.1729], ["N", 0.6667, 0.3333, 0.1729], ["N", 0.8333, 0.6667, 0.1729], ["N", 0.8333, 0.1667, 0.1729], ["Ga", 0.0, 0.5, 0.2131], ["Ga", 0.1667, 0.8333, 0.2131], ["Ga", 0.0, 0.0, 0.2131], ["Ga", 0.1667, 0.3333, 0.2131], ["Ga", 0.3333, 0.6667, 0.2131], ["Ga", 0.3333, 0.1667, 0.2131], ["Ga", 0.5, 0.5, 0.2131], ["Ga", 0.6667, 0.8333, 0.2131], ["Ga", 0.5, 0.0, 0.2131], ["Ga", 0.6667, 0.3333, 0.2131], ["Ga", 0.8333, 0.6667, 0.2131], ["Ga", 0.8333, 0.1667, 0.2131], ["N", 0.1667, 0.6667, 0.2262], ["N", 0.3333, 1.0, 0.2262], ["N", 0.1667, 0.1667, 0.2262], ["N", 0.3333, 0.5, 0.2262], ["N", 0.5, 0.8333, 0.2262], ["N", 0.5, 0.3333, 0.2262], ["N", 0.6667, 0.6667, 0.2262], ["N", 0.8333, 1.0, 0.2262], ["N", 0.6667, 0.1667, 0.2262], ["N", 0.8333, 0.5, 0.2262], ["N", 0.0, 0.8333, 0.2262], ["N", 1.0, 0.3333, 0.2262], ["H", 0.3333, 1.0, 0.2471], ["H", 0.1667, 0.1667, 0.2471], ["H", 0.3333, 0.5, 0.2471], ["H", 0.5, 0.8333, 0.2471], ["H", 0.6667, 0.6667, 0.2471], ["H", 0.6667, 0.1667, 0.2471], ["H", 0.8333, 0.5, 0.2471], ["H", 0.0, 0.8333, 0.2471], ["H", 1.0, 0.3333, 0.2471], ["O", 0.8, 0.6711, 0.832], ["O", 0.9957, 0.2416, 0.9097], ["O", 0.5472, 0.3411, 0.6597], ["Ta", 0.6895, 0.5202, 0.6411], ["O", 0.5157, 0.4134, 0.7775], ["O", 0.7764, 0.6312, 0.6097], ["O", 0.3322, 0.5571, 0.7829], ["O", 0.6669, 0.3636, 0.9642], ["O", 0.1644, 0.4888, 0.6541], ["O", 0.5356, 0.4209, 0.9161], ["O", 0.1306, 0.8082, 0.9621], ["Ta", 0.0103, 0.9901, 0.7614], ["O", 0.0296, 0.997, 0.6148], ["O", 0.8594, 0.8894, 0.7887], ["Ta", 0.6724, 0.4412, 0.7599], ["O", 0.7073, 0.828, 0.8617], ["Ba", 0.1508, 0.4104, 0.7455], ["Ba", 0.7153, 0.0957, 0.7655], ["O", 0.3271, 0.1505, 0.6143], ["O", 0.9283, 0.255, 0.668], ["O", 0.6056, 0.6133, 0.6552], ["O", 0.5019, 0.6757, 0.5985], ["Ba", 0.4957, 0.6408, 0.927], ["O", 0.4356, 0.7667, 0.8556], ["Ta", 0.1597, 0.9679, 0.6345], ["Ta", 0.9254, 0.1356, 0.6996], ["O", 0.266, 0.7466, 0.8133], ["O", 0.3778, 0.2394, 0.9629], ["O", 0.8885, 0.0125, 0.7369], ["Ta", 0.9293, 0.7894, 0.9378], ["O", 0.8557, 0.2109, 0.9617], ["O", 0.9671, 0.3465, 0.7922], ["Ta", 0.5979, 0.9081, 0.8703], ["O", 0.1146, 0.5169, 0.9159], ["O", 0.3281, 0.0708, 0.6598], ["Ta", 0.7728, 0.8121, 0.8238], ["O", 0.2739, 0.496, 0.8371], ["O", 0.1987, 0.1753, 0.8634], ["Ta", 0.5739, 0.1584, 0.8472], ["O", 0.4138, 0.1015, 0.8244], ["Ba", 0.7587, 0.3495, 0.6961], ["O", 0.113, 0.1976, 0.6994], ["Ta", 0.477, 0.0015, 0.9219], ["O", 0.8341, 0.6712, 0.9661], ["Ta", 0.2427, 0.6118, 0.6843], ["O", 0.5803, 0.7426, 0.8127], ["Ba", 0.3113, 0.2898, 0.8068], ["O", 0.4192, 0.9646, 0.7768], ["O", 0.8523, 0.1728, 0.6141], ["Ta", 0.5054, 0.1663, 0.6392], ["O", 0.6281, 0.1932, 0.9203], ["O", 0.0562, 0.8982, 0.7357], ["Ba", 0.1787, 0.1601, 0.9251], ["O", 0.6971, 0.2496, 0.8135], ["O", 0.3717, 0.7953, 0.6756], ["Ta", 0.8687, 0.4145, 0.8093], ["O", 0.0668, 0.8812, 0.6661], ["O", 0.171, 0.8953, 0.8437], ["O", 0.5081, 0.0313, 0.6133], ["O", 0.7724, 0.743, 0.9179], ["Ta", 0.0879, 0.9858, 0.861], ["Ba", 0.6058, 0.8949, 0.6474], ["Ta", 0.1593, 0.6779, 0.9398], ["O", 0.5881, 0.9053, 0.9087], ["O", 0.6137, 0.3167, 0.8634], ["O", 0.3034, 0.8115, 0.9154], ["O", 0.6403, 0.3357, 0.6149], ["O", 0.1298, 0.179, 0.7682], ["O", 0.9763, 0.4643, 0.6133], ["Ba", 0.7675, 0.5634, 0.8822], ["O", 0.3239, 0.5261, 0.7028], ["Ba", 0.2558, 0.9222, 0.7049], ["Ba", 0.1757, 0.6902, 0.8683], ["O", 0.1198, 0.618, 0.7086], ["O", 0.1598, 0.964, 0.7882], ["Ta", 0.5305, 0.2823, 0.9374], ["O", 0.1479, 0.3208, 0.6139], ["O", 0.1518, 0.3383, 0.9604], ["O", 0.7083, 0.0826, 0.8502], ["O", 0.9971, 0.6808, 0.9179], ["Ba", 0.0127, 0.2711, 0.8579], ["Ba", 0.8403, 0.763, 0.6974], ["O", 0.8782, 0.2381, 0.7243], ["O", 0.2967, 0.6695, 0.9618], ["Ta", 0.0022, 0.3327, 0.6321], ["Ta", 0.3734, 0.6495, 0.815], ["O", 0.5461, 0.6637, 0.9748], ["O", 0.4843, 0.0182, 0.8755], ["O", 0.8001, 0.9664, 0.683], ["O", 0.8355, 0.5257, 0.7842], ["O", 0.6026, 0.1268, 0.6645], ["O", 0.0105, 0.5052, 0.9625], ["O", 0.6496, 0.2732, 0.7481], ["O", 0.9938, 0.9662, 0.9584], ["Ta", 0.0075, 0.3427, 0.9411], ["Ta", 0.2929, 0.9319, 0.8034], ["O", 0.9431, 0.9819, 0.8397], ["O", 0.7083, 0.5381, 0.728], ["O", 0.371, 0.093, 0.9214], ["O", 0.9464, 0.476, 0.8437], ["O", 0.8309, 0.5619, 0.6649], ["Ba", 0.3214, 0.3542, 0.6654], ["O", 0.0392, 0.9253, 0.8967], ["O", 0.4918, 0.986, 0.9597], ["O", 0.1723, 0.8354, 0.6135]]}, "structure_after_r2scan": {"lattice_angstrom": [[9.567, 5.524, 0.0], [-9.567, 5.524, 0.0], [0.0, 0.0, 48.754]], "sites_fractional": [["Ga", 0.9993, 0.496, 0.576], ["Ga", 0.1688, 0.8313, 0.5755], ["Ga", 0.9992, 0.9958, 0.5774], ["Ga", 0.162, 0.3269, 0.5751], ["Ga", 0.3503, 0.6686, 0.5749], ["Ga", 0.3311, 0.1679, 0.5769], ["Ga", 0.5028, 0.5188, 0.5746], ["Ga", 0.6496, 0.8179, 0.5736], ["Ga", 0.4988, 0.0071, 0.5756], ["Ga", 0.6662, 0.3372, 0.5773], ["Ga", 0.8299, 0.6627, 0.5745], ["Ga", 0.8302, 0.1637, 0.5763], ["N", 0.1729, 0.6637, 0.5645], ["N", 0.3314, 0.0022, 0.5622], ["N", 0.1631, 0.1624, 0.5627], ["N", 0.3263, 0.493, 0.5616], ["N", 0.4989, 0.8441, 0.5607], ["N", 0.4984, 0.3412, 0.5644], ["N", 0.6702, 0.6681, 0.5593], ["N", 0.827, 0.9913, 0.5649], ["N", 0.6677, 0.1716, 0.563], ["N", 0.8349, 0.4979, 0.5626], ["N", 0.9995, 0.8294, 0.563], ["N", 0.9975, 0.3292, 0.562], ["Ga", 0.1676, 0.6661, 0.5231], ["Ga", 0.3333, 0.0005, 0.5225], ["Ga", 0.1666, 0.166, 0.5227], ["Ga", 0.332, 0.4985, 0.5218], ["Ga", 0.4998, 0.8354, 0.5214], ["Ga", 0.4997, 0.3344, 0.5234], ["Ga", 0.6673, 0.6667, 0.5207], ["Ga", 0.8329, 0.9989, 0.5233], ["Ga", 0.6671, 0.1676, 0.5229], ["Ga", 0.8332, 0.4991, 0.5226], ["Ga", 0.9998, 0.833, 0.5228], ["Ga", 0.9997, 0.3329, 0.5224], ["N", 0.0, 0.5, 0.5091], ["N", 0.1667, 0.8333, 0.5091], ["N", 0.0, 0.0, 0.5091], ["N", 0.1667, 0.3333, 0.5091], ["N", 0.3333, 0.6667, 0.5091], ["N", 0.3333, 0.1667, 0.5091], ["N", 0.5, 0.5, 0.5091], ["N", 0.6667, 0.8333, 0.5091], ["N", 0.5, 0.0, 0.5091], ["N", 0.6667, 0.3333, 0.5091], ["N", 0.8333, 0.6667, 0.5091], ["N", 0.8333, 0.1667, 0.5091], ["Ga", 0.0, 0.5, 0.469], ["Ga", 0.1667, 0.8333, 0.469], ["Ga", 0.0, 0.0, 0.469], ["Ga", 0.1667, 0.3333, 0.469], ["Ga", 0.3333, 0.6667, 0.469], ["Ga", 0.3333, 0.1667, 0.469], ["Ga", 0.5, 0.5, 0.469], ["Ga", 0.6667, 0.8333, 0.469], ["Ga", 0.5, 0.0, 0.469], ["Ga", 0.6667, 0.3333, 0.469], ["Ga", 0.8333, 0.6667, 0.469], ["Ga", 0.8333, 0.1667, 0.469], ["N", 0.1667, 0.6667, 0.4558], ["N", 0.3333, 1.0, 0.4558], ["N", 0.1667, 0.1667, 0.4558], ["N", 0.3333, 0.5, 0.4558], ["N", 0.5, 0.8333, 0.4558], ["N", 0.5, 0.3333, 0.4558], ["N", 0.6667, 0.6667, 0.4558], ["N", 0.8333, 1.0, 0.4558], ["N", 0.6667, 0.1667, 0.4558], ["N", 0.8333, 0.5, 0.4558], ["N", 0.0, 0.8333, 0.4558], ["N", 1.0, 0.3333, 0.4558], ["Ga", 0.1667, 0.6667, 0.4157], ["Ga", 0.3333, 1.0, 0.4157], ["Ga", 0.1667, 0.1667, 0.4157], ["Ga", 0.3333, 0.5, 0.4157], ["Ga", 0.5, 0.8333, 0.4157], ["Ga", 0.5, 0.3333, 0.4157], ["Ga", 0.6667, 0.6667, 0.4157], ["Ga", 0.8333, 1.0, 0.4157], ["Ga", 0.6667, 0.1667, 0.4157], ["Ga", 0.8333, 0.5, 0.4157], ["Ga", 0.0, 0.8333, 0.4157], ["Ga", 1.0, 0.3333, 0.4157], ["N", 0.0, 0.5, 0.4026], ["N", 0.1667, 0.8333, 0.4026], ["N", 0.0, 0.0, 0.4026], ["N", 0.1667, 0.3333, 0.4026], ["N", 0.3333, 0.6667, 0.4026], ["N", 0.3333, 0.1667, 0.4026], ["N", 0.5, 0.5, 0.4026], ["N", 0.6667, 0.8333, 0.4026], ["N", 0.5, 0.0, 0.4026], ["N", 0.6667, 0.3333, 0.4026], ["N", 0.8333, 0.6667, 0.4026], ["N", 0.8333, 0.1667, 0.4026], ["Ga", 0.0, 0.5, 0.3624], ["Ga", 0.1667, 0.8333, 0.3624], ["Ga", 0.0, 0.0, 0.3624], ["Ga", 0.1667, 0.3333, 0.3624], ["Ga", 0.3333, 0.6667, 0.3624], ["Ga", 0.3333, 0.1667, 0.3624], ["Ga", 0.5, 0.5, 0.3624], ["Ga", 0.6667, 0.8333, 0.3624], ["Ga", 0.5, 0.0, 0.3624], ["Ga", 0.6667, 0.3333, 0.3624], ["Ga", 0.8333, 0.6667, 0.3624], ["Ga", 0.8333, 0.1667, 0.3624], ["N", 0.1667, 0.6667, 0.3493], ["N", 0.3333, 1.0, 0.3493], ["N", 0.1667, 0.1667, 0.3493], ["N", 0.3333, 0.5, 0.3493], ["N", 0.5, 0.8333, 0.3493], ["N", 0.5, 0.3333, 0.3493], ["N", 0.6667, 0.6667, 0.3493], ["N", 0.8333, 1.0, 0.3493], ["N", 0.6667, 0.1667, 0.3493], ["N", 0.8333, 0.5, 0.3493], ["N", 0.0, 0.8333, 0.3493], ["N", 1.0, 0.3333, 0.3493], ["H", 0.3333, 1.0, 0.3284], ["H", 0.1667, 0.1667, 0.3284], ["H", 0.3333, 0.5, 0.3284], ["H", 0.5, 0.8333, 0.3284], ["H", 0.6667, 0.6667, 0.3284], ["H", 0.6667, 0.1667, 0.3284], ["H", 0.8333, 0.5, 0.3284], ["H", 0.0, 0.8333, 0.3284], ["H", 1.0, 0.3333, 0.3284], ["Ga", 0.0021, 0.5003, 0.0009], ["Ga", 0.1656, 0.8332, 0.9999], ["Ga", 0.9967, 0.992, 0.9964], ["Ga", 0.1657, 0.3323, 0.9997], ["Ga", 0.3346, 0.6664, 0.999], ["Ga", 0.3396, 0.1772, 0.9994], ["Ga", 0.5101, 0.5191, 0.0013], ["Ga", 0.655, 0.8123, 0.0003], ["Ga", 0.5001, 0.9987, 0.9981], ["Ga", 0.6687, 0.3383, 0.0012], ["Ga", 0.8377, 0.6654, 0.003], ["Ga", 0.8317, 0.1672, 0.9986], ["N", 0.1684, 0.6683, 0.0135], ["N", 0.3353, 0.0045, 0.0112], ["N", 0.1632, 0.1629, 0.011], ["N", 0.3309, 0.4983, 0.0127], ["N", 0.499, 0.8341, 0.0127], ["N", 0.5032, 0.3439, 0.0135], ["N", 0.6784, 0.6679, 0.0173], ["N", 0.8277, 0.9933, 0.0094], ["N", 0.6648, 0.1661, 0.0121], ["N", 0.8375, 0.4986, 0.0142], ["N", 0.0034, 0.8365, 0.0137], ["N", 1.0, 0.3312, 0.0133], ["Ga", 0.167, 0.667, 0.0531], ["Ga", 0.3338, 0.0005, 0.0523], ["Ga", 0.1656, 0.1656, 0.0522], ["Ga", 0.3326, 0.4998, 0.053], ["Ga", 0.4996, 0.8336, 0.0529], ["Ga", 0.5005, 0.3353, 0.0532], ["Ga", 0.668, 0.6668, 0.0554], ["Ga", 0.8327, 0.9986, 0.0516], ["Ga", 0.6663, 0.166, 0.0526], ["Ga", 0.834, 0.4999, 0.0538], ["Ga", 0.0007, 0.8345, 0.0533], ["Ga", 0.0001, 0.3332, 0.0531], ["N", 0.0, 0.5, 0.0664], ["N", 0.1667, 0.8333, 0.0664], ["N", 0.0, 0.0, 0.0664], ["N", 0.1667, 0.3333, 0.0664], ["N", 0.3333, 0.6667, 0.0664], ["N", 0.3333, 0.1667, 0.0664], ["N", 0.5, 0.5, 0.0664], ["N", 0.6667, 0.8333, 0.0664], ["N", 0.5, 0.0, 0.0664], ["N", 0.6667, 0.3333, 0.0664], ["N", 0.8333, 0.6667, 0.0664], ["N", 0.8333, 0.1667, 0.0664], ["Ga", 0.0, 0.5, 0.1065], ["Ga", 0.1667, 0.8333, 0.1065], ["Ga", 0.0, 0.0, 0.1065], ["Ga", 0.1667, 0.3333, 0.1065], ["Ga", 0.3333, 0.6667, 0.1065], ["Ga", 0.3333, 0.1667, 0.1065], ["Ga", 0.5, 0.5, 0.1065], ["Ga", 0.6667, 0.8333, 0.1065], ["Ga", 0.5, 0.0, 0.1065], ["Ga", 0.6667, 0.3333, 0.1065], ["Ga", 0.8333, 0.6667, 0.1065], ["Ga", 0.8333, 0.1667, 0.1065], ["N", 0.1667, 0.6667, 0.1197], ["N", 0.3333, 1.0, 0.1197], ["N", 0.1667, 0.1667, 0.1197], ["N", 0.3333, 0.5, 0.1197], ["N", 0.5, 0.8333, 0.1197], ["N", 0.5, 0.3333, 0.1197], ["N", 0.6667, 0.6667, 0.1197], ["N", 0.8333, 1.0, 0.1197], ["N", 0.6667, 0.1667, 0.1197], ["N", 0.8333, 0.5, 0.1197], ["N", 0.0, 0.8333, 0.1197], ["N", 1.0, 0.3333, 0.1197], ["Ga", 0.1667, 0.6667, 0.1598], ["Ga", 0.3333, 1.0, 0.1598], ["Ga", 0.1667, 0.1667, 0.1598], ["Ga", 0.3333, 0.5, 0.1598], ["Ga", 0.5, 0.8333, 0.1598], ["Ga", 0.5, 0.3333, 0.1598], ["Ga", 0.6667, 0.6667, 0.1598], ["Ga", 0.8333, 1.0, 0.1598], ["Ga", 0.6667, 0.1667, 0.1598], ["Ga", 0.8333, 0.5, 0.1598], ["Ga", 0.0, 0.8333, 0.1598], ["Ga", 1.0, 0.3333, 0.1598], ["N", 0.0, 0.5, 0.1729], ["N", 0.1667, 0.8333, 0.1729], ["N", 0.0, 0.0, 0.1729], ["N", 0.1667, 0.3333, 0.1729], ["N", 0.3333, 0.6667, 0.1729], ["N", 0.3333, 0.1667, 0.1729], ["N", 0.5, 0.5, 0.1729], ["N", 0.6667, 0.8333, 0.1729], ["N", 0.5, 0.0, 0.1729], ["N", 0.6667, 0.3333, 0.1729], ["N", 0.8333, 0.6667, 0.1729], ["N", 0.8333, 0.1667, 0.1729], ["Ga", 0.0, 0.5, 0.2131], ["Ga", 0.1667, 0.8333, 0.2131], ["Ga", 0.0, 0.0, 0.2131], ["Ga", 0.1667, 0.3333, 0.2131], ["Ga", 0.3333, 0.6667, 0.2131], ["Ga", 0.3333, 0.1667, 0.2131], ["Ga", 0.5, 0.5, 0.2131], ["Ga", 0.6667, 0.8333, 0.2131], ["Ga", 0.5, 0.0, 0.2131], ["Ga", 0.6667, 0.3333, 0.2131], ["Ga", 0.8333, 0.6667, 0.2131], ["Ga", 0.8333, 0.1667, 0.2131], ["N", 0.1667, 0.6667, 0.2262], ["N", 0.3333, 1.0, 0.2262], ["N", 0.1667, 0.1667, 0.2262], ["N", 0.3333, 0.5, 0.2262], ["N", 0.5, 0.8333, 0.2262], ["N", 0.5, 0.3333, 0.2262], ["N", 0.6667, 0.6667, 0.2262], ["N", 0.8333, 1.0, 0.2262], ["N", 0.6667, 0.1667, 0.2262], ["N", 0.8333, 0.5, 0.2262], ["N", 0.0, 0.8333, 0.2262], ["N", 1.0, 0.3333, 0.2262], ["H", 0.3333, 1.0, 0.2471], ["H", 0.1667, 0.1667, 0.2471], ["H", 0.3333, 0.5, 0.2471], ["H", 0.5, 0.8333, 0.2471], ["H", 0.6667, 0.6667, 0.2471], ["H", 0.6667, 0.1667, 0.2471], ["H", 0.8333, 0.5, 0.2471], ["H", 0.0, 0.8333, 0.2471], ["H", 1.0, 0.3333, 0.2471], ["O", 0.784, 0.6468, 0.8331], ["O", 0.9966, 0.2377, 0.9096], ["O", 0.5446, 0.3324, 0.6601], ["Ta", 0.6816, 0.511, 0.6411], ["O", 0.5234, 0.4023, 0.7778], ["O", 0.7623, 0.6212, 0.6092], ["O", 0.3148, 0.5137, 0.7867], ["O", 0.6629, 0.3576, 0.9642], ["O", 0.1661, 0.4831, 0.6549], ["O", 0.5312, 0.4134, 0.9162], ["O", 0.1321, 0.8045, 0.9623], ["Ta", 0.9992, 0.9686, 0.7617], ["O", 0.0298, 0.9941, 0.6146], ["O", 0.8481, 0.8663, 0.789], ["Ta", 0.6786, 0.4287, 0.7599], ["O", 0.6954, 0.8203, 0.8605], ["Ba", 0.1353, 0.3846, 0.7476], ["Ba", 0.7018, 0.0748, 0.7651], ["O", 0.3265, 0.1471, 0.6146], ["O", 0.9321, 0.2455, 0.668], ["O", 0.5939, 0.6005, 0.6557], ["O", 0.5024, 0.6778, 0.5991], ["Ba", 0.501, 0.6395, 0.9265], ["O", 0.4306, 0.7766, 0.8517], ["Ta", 0.1594, 0.964, 0.6344], ["Ta", 0.9208, 0.1226, 0.6991], ["O", 0.2409, 0.7099, 0.8116], ["O", 0.3729, 0.2312, 0.9628], ["O", 0.8812, 0.998, 0.7377], ["Ta", 0.929, 0.784, 0.9372], ["O", 0.8563, 0.2074, 0.9616], ["O", 0.9569, 0.3159, 0.797], ["Ta", 0.5923, 0.9077, 0.8688], ["O", 0.1188, 0.5133, 0.9164], ["O", 0.3286, 0.0602, 0.6598], ["Ta", 0.7597, 0.7888, 0.8239], ["O", 0.2701, 0.4908, 0.842], ["O", 0.1931, 0.1574, 0.8617], ["Ta", 0.5594, 0.1508, 0.8457], ["O", 0.3985, 0.0791, 0.8233], ["Ba", 0.7681, 0.3474, 0.6956], ["O", 0.1066, 0.1756, 0.6998], ["Ta", 0.4774, 0.9966, 0.9217], ["O", 0.8332, 0.6673, 0.9658], ["Ta", 0.2294, 0.5946, 0.6867], ["O", 0.567, 0.7152, 0.8127], ["Ba", 0.3174, 0.2782, 0.807], ["O", 0.4107, 0.9375, 0.7783], ["O", 0.8542, 0.1731, 0.6137], ["Ta", 0.5058, 0.1583, 0.6395], ["O", 0.627, 0.1915, 0.9196], ["O", 0.0436, 0.8784, 0.7354], ["Ba", 0.1777, 0.1552, 0.9239], ["O", 0.6827, 0.2411, 0.8121], ["O", 0.3618, 0.7806, 0.6804], ["Ta", 0.8624, 0.3969, 0.8107], ["O", 0.0655, 0.8781, 0.666], ["O", 0.1648, 0.8719, 0.8439], ["O", 0.5056, 0.023, 0.6133], ["O", 0.7725, 0.7339, 0.9169], ["Ta", 0.084, 0.9674, 0.8605], ["Ba", 0.5868, 0.8722, 0.6488], ["Ta", 0.1617, 0.6751, 0.9402], ["O", 0.5857, 0.9013, 0.9074], ["O", 0.5845, 0.3093, 0.8597], ["O", 0.3041, 0.8066, 0.9152], ["O", 0.6384, 0.3287, 0.615], ["O", 0.1249, 0.155, 0.7697], ["O", 0.9812, 0.4637, 0.6137], ["Ba", 0.7615, 0.5396, 0.883], ["O", 0.3059, 0.5056, 0.7057], ["Ba", 0.2478, 0.9151, 0.7052], ["Ba", 0.1682, 0.6656, 0.8691], ["O", 0.0946, 0.5897, 0.7091], ["O", 0.1444, 0.9282, 0.7875], ["Ta", 0.5265, 0.275, 0.9376], ["O", 0.1504, 0.3199, 0.6136], ["O", 0.152, 0.3318, 0.9604], ["O", 0.7021, 0.0805, 0.8489], ["O", 0.9977, 0.6739, 0.9183], ["Ba", 0.0029, 0.2482, 0.8566], ["Ba", 0.836, 0.7528, 0.6974], ["O", 0.8758, 0.2241, 0.7242], ["O", 0.2996, 0.6678, 0.962], ["Ta", 0.0046, 0.3289, 0.6319], ["Ta", 0.3611, 0.6281, 0.8162], ["O", 0.5493, 0.6635, 0.9743], ["O", 0.4831, 0.0192, 0.8758], ["O", 0.7901, 0.9539, 0.6832], ["O", 0.846, 0.5097, 0.7833], ["O", 0.6033, 0.1189, 0.6646], ["O", 0.0127, 0.5016, 0.9626], ["O", 0.6507, 0.2601, 0.7471], ["O", 0.9944, 0.9615, 0.9579], ["Ta", 0.009, 0.3383, 0.941], ["Ta", 0.2769, 0.901, 0.8037], ["O", 0.9354, 0.9573, 0.8399], ["O", 0.7134, 0.5276, 0.7282], ["O", 0.3687, 0.0851, 0.9219], ["O", 0.9289, 0.4537, 0.8462], ["O", 0.826, 0.5581, 0.6643], ["Ba", 0.3178, 0.3445, 0.6668], ["O", 0.0387, 0.9173, 0.8968], ["O", 0.4954, 0.9852, 0.9596], ["O", 0.1715, 0.8311, 0.6135]]}, "definitions": "The barrier for holes is the channel's valence edge less the insulator's, and that for electrons is the insulator's conduction edge less the channel's. By our own rule, the glass's valence edge passes over one filled level for every 20 anions, which in oxides usually puts it 0.2 to 0.7 eV under the highest, and with nitrogen can put it further. Its conduction edge passes over up to as many empty levels that are spread over fewer than ten atoms.", "run_times": ["r²SCAN and HSE06 on the channel's crystal (4 atoms): 11 s on 16 vCPUs (Intel Xeon).", "melt, quench and vibrations of the glass with PET-MAD, 6 runs (96 atoms): 1,093 to 2,024 s each on 4 vCPUs (AMD EPYC, Intel Xeon).", "r²SCAN relaxation of the glass in the DFT code, 6 runs (96 atoms): 195 to 939 s each on 16 vCPUs (AMD EPYC, Intel Xeon).", "levels of the glass in the DFT code, once with HSE06 and twice with dielectric-dependent PBE0, 6 runs (96 atoms): 274 to 909 s each on 16 vCPUs (AMD EPYC, Intel Xeon).", "melt and quench of the insulator on the channel with PET-MAD, 10 runs (273 atoms): 999 to 2,348 s each on 16 vCPUs (AMD EPYC, Intel Xeon).", "r²SCAN relaxation of the stack in the DFT code, 10 runs (363 atoms): 420 to 956 s each on 16 vCPUs (AMD EPYC, Intel Xeon)."]}